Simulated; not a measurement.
{"formula": "CoNi14Pd", "space_group": "Amm2", "property": "electric field gradients and quadrupole couplings", "method": {"name": "r²SCAN", "program": "our DFT code", "known_error": "In our tests on 74 crystals, none a known magnet or with a U, 83 quadrupole couplings lay typically 10% from the measured ones, but small ones can be far off, and in four salts with nearly degenerate d orbitals Fe's Mössbauer splittings were mostly 1.6 to 3 times too large."}, "notes": ["The gradients are for atoms at rest. Vzz is the tensor's principal value of largest size. A coupling is the size of eQVzz/h, for the isotope's tabulated quadrupole moment Q (Stone, IAEA, INDC(NDS)-0833, 2021). A site's number counts its element's sites in the structure's order.", "The gradient at Pd is what is left of large parts that cancel. In our repeats of gradients over 0.3 × 10²¹ V/m² that passed our other checks, our DFT code's and VASP's sizes differed by over a quarter at 3 of 36 sites of Pd and 12 of 55 of Pt.", "The gradients are those of the magnetic state, whose order, uneven filling of the orbitals or slight distortion can give a site a gradient or an asymmetry that the structure's symmetry forbids. Where it makes a site's atoms differ, the largest is given. An NQR line leaves out the hyperfine field of that order, which would split it.", "The remaining notes are on the crystal's structure and ground state.", "r²SCAN puts the magnetic metals Cr, Fe and Co too low in energy beside many of their compounds, so one that has been made can seem unstable, most of all where that element is among its competing phases.", "r²SCAN can give a metal moments that are too large, or that the real one lacks, and can choose the wrong order."], "caution": "Some of these results are doubtful; see the notes after them.", "structure": {"cell": {"a": 8.132, "b": 4.984, "c": 8.603}, "sites": [["Co", "2a", 0, 0, 0], ["Ni", "2b", 0.5, 0, 0.1648], ["Ni", "2b", 0.5, 0, 0.6651], ["Ni", "4c", 0.2488, 0, 0.8323], ["Ni", "4c", 0.2559, 0, 0.3294], ["Ni", "4d", 0, 0.2489, 0.2481], ["Ni", "4e", 0.5, 0.2489, 0.9145], ["Ni", "8f", 0.2545, 0.2455, 0.0825], ["Pd", "2a", 0, 0, 0.4984]], "relaxed_in": "r²SCAN", "starting_structure": "a calculated one from the Alexandria database"}, "values": {"sites": {"Co": {"Vzz_1e21_V_per_m2": -0.94, "asymmetry": 0.59, "Vzz_axis": "along a", "isotope": "59Co", "quadrupole_coupling_size_MHz": 9.53, "highest_NQR_line_MHz": 1.97}, "Ni1": {"Vzz_1e21_V_per_m2": 0.53, "asymmetry": 0.38, "isotope": "61Ni", "quadrupole_coupling_size_MHz": 2.06, "highest_NQR_line_MHz": 1.05}, "Ni2": {"Vzz_1e21_V_per_m2": -0.3, "asymmetry": 0.04, "isotope": "61Ni", "quadrupole_coupling_size_MHz": 1.18, "highest_NQR_line_MHz": 0.589}, "Ni3": {"Vzz_1e21_V_per_m2": 1.35, "asymmetry": 0.33, "isotope": "61Ni", "quadrupole_coupling_size_MHz": 5.31, "highest_NQR_line_MHz": 2.7}, "Ni4": {"Vzz_1e21_V_per_m2": -1.72, "asymmetry": 0.7, "isotope": "61Ni", "quadrupole_coupling_size_MHz": 6.73, "highest_NQR_line_MHz": 3.63}, "Ni5": {"Vzz_1e21_V_per_m2": 0.92, "asymmetry": 0.14, "isotope": "61Ni", "quadrupole_coupling_size_MHz": 3.59, "highest_NQR_line_MHz": 1.8}, "Ni6": {"Vzz_1e21_V_per_m2": null}, "Ni7": {"Vzz_1e21_V_per_m2": 1.37, "asymmetry": 0.15, "isotope": "61Ni", "quadrupole_coupling_size_MHz": 5.38, "highest_NQR_line_MHz": 2.7}, "Pd": {"Vzz_1e21_V_per_m2": 0.53, "asymmetry": 0.76, "isotope": "105Pd", "quadrupole_coupling_size_MHz": 8.45, "highest_NQR_line_MHz": 2.33}}}, "ground_state": {"method": "r²SCAN", "program": "our DFT code", "energy_above_hull_meV_per_atom": 44, "magnetic_order": "ferromagnetic"}, "notes_on_the_results": {"notes": ["In 10²¹ V/m², Vzz comes out as −0.37 (asymmetry 0.38) at Ni6. That isn't given as a value, since it changes much with the k-points.", "By Löwdin's projections, Co's d orbitals hold 7.71 electrons, and dxy + dx²−y² − (dxz + dyz)/2 − dz² is −0.05, with z along the axis of Vzz. These counts move charge from anions to cations, so they compare only between sites with like neighbours, and to about 0.03 electron. A positive imbalance makes Vzz more positive, but uneven p orbitals, which aren't counted, often outweigh it.", "The gradient at Ni1, Ni2, Ni3, Ni4, Ni5 and Ni7 is less sure than the known error says. In our repeats of gradients over 0.3 × 10²¹ V/m² that passed our other checks, our DFT code's and VASP's sizes differed by over a quarter at 17 of 48 sites of Ni and 12 of 44 of Ir, against 4% of all others.", "At Ni1, Ni2, Ni3, Ni4, Ni5, Ni7 and Pd, a coarser mesh of k-points may change the gradient by up to a quarter, or by 0.04 × 10²¹ V/m² where it is small."]}, "run_times": {"this_property": ["Our DFT code, r²SCAN single point with electric field gradients, 2 runs (16 atoms, spin-polarised): 5.2 min (480 k-points) and 16 min (1,080 k-points) on 16 vCPUs (Intel Xeon).", "Our DFT code, r²SCAN single point (16 atoms, 1,200 k-points, spin-polarised): 12 min on 16 vCPUs (Intel Xeon).", "Together these used 9.1 vCPU-hours."]}}